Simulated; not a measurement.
{"formula": "YAl7N8", "space_group": "Cm", "property": "point defect", "of": {"defect": "Mg on Al's site", "site": ["Al", "2a", 0.0957, 0, 0.6747]}, "method": {"name": "r²SCAN supercell at one k-point, searched from several starting structures in PBEsol, corrected for its size, and set against HSE06's band edges", "program": "VASP 6.6.1, with our DFT code for the band edges and the permittivity, and pydefect 0.10.1 for the correction", "known_error": "Twenty-four acceptors' levels were 0.26 eV from measured ones on average, and mostly too deep, and localised holes were up to 0.8 eV too deep; formation energies were 0.5 eV off for Schottky and Frenkel pairs, nearly all in halides, and a like calculation of neutral oxygen vacancies was 0.8 eV off."}, "notes": ["The remaining notes are on the crystal's structure and ground state.", "The gap in r²SCAN is typically 20 to 30% too narrow, by our tests."], "caution": "Some of these results are doubtful; see the notes after them.", "structure": {"cell": {"a": 10.182, "b": 6.377, "c": 7.505, "beta": 132.21}, "sites": [["Y", "2a", 0, 0, 0], ["Al", "2a", 0.0957, 0, 0.6747], ["Al", "2a", 0.5066, 0, 0.017], ["Al", "2a", 0.5782, 0, 0.6701], ["Al", "4b", 0.2526, 0.2555, 0.5069], ["Al", "4b", 0.3453, 0.2474, 0.1841], ["N", "2a", 0.219, 0, 0.0078], ["N", "2a", 0.285, 0, 0.6752], ["N", "2a", 0.7011, 0, 0.0124], ["N", "2a", 0.7467, 0, 0.6391], ["N", "4b", 0.0348, 0.2706, 0.1953], ["N", "4b", 0.4445, 0.2547, 0.5126]], "relaxed_in": "r²SCAN", "starting_structure": "an ordered model of a disordered alloy, made by putting other elements into a structure from the Materials Project or the Crystallography Open Database and relaxing it with the learned potential PET-OMat"}, "values": {"host_band_gap_eV": 4.53, "stable_charges": [0, -1], "further_charges_may_be_stable": true, "transition_levels": [{"charges": "0/-1", "above_valence_band_eV": 1.0, "below_conduction_band_eV": 3.53, "kind": "hole localised at the defect"}], "formation_energy_with_fermi_level_at_valence_band_top_eV": {"0": 1.36, "-1": 2.35}, "formation_energy_with_fermi_level_in_mid_gap_eV": 0.09, "growth_for_these_energies": {"favours_the_defect": "most", "chemical_potentials_from_elements_at_0_K_eV": {"Mg": -0.85, "Al": -2.23}, "in_equilibrium_with": ["the phases into which the crystal would decompose, in its place", "N₂ gas at 1000 K and 1 bar", "solid YN from the Materials Project", "solid Mg₃N₂ from the Materials Project"]}, "unpaired_electrons": {"0": 1, "-1": 0}, "capture_of_a_carrier": {"charge_before": 0, "captures": "electron", "zero_phonon_line_eV": 3.53, "relaxation_energy_eV": 0.61, "mean_phonon_energy_meV": 70, "huang_rhys_factor": 8.7, "classical_barrier_to_nonradiative_capture_eV": 3.54, "emission_peak_if_radiative_eV": 2.93, "emission_width_at_300_K_eV": 0.52}}, "ground_state": {"method": "r²SCAN", "program": "our DFT code", "energy_above_hull_meV_per_atom": 152, "magnetic_order": "none"}, "notes_on_the_results": {"notes": ["Charges from +1 to −1 were calculated, in a supercell of 64 atoms whose images lie 9.8 Å apart. There, at one mean-value k-point, away from Γ, VASP relaxed nine defect structures with PBEsol, and then, with r²SCAN, the best at each charge that the defect held. A relaxation stops, often at its first step in the second functional, once it is predicted to gain under 4 meV more in the first or 8 meV in the second, and that gain is counted. One that runs out of steps may have up to 50 meV left. The size correction (after Kumagai and Oba) uses a static permittivity of 8.8 to 10.2 by axis. Of three sites it is on the one that is lowest at a charge of −1, by 0.09 and 0.36 eV in PBEsol. Its other charges were started only there, and on another site its levels may differ. Of the five sites that Al has, only three were calculated.", "Aligned by the mean electrostatic potential, HSE06's valence-band top lies 0.70 eV below r²SCAN's, and its conduction-band bottom 0.02 eV above r²SCAN's, whose gap is 3.80 eV with the supercell's settings. Unless it is said below, a deep level stays put while those edges move, so its depth changes by that edge's shift.", "At the level (0/−1) the hole is localised on and around one N (one with 2 Al, 1 Mg and 1 Y neighbours). Its energy is taken from the orbital that it empties, in the distorted cell with that orbital filled, since r²SCAN would spread it out, and moves with the valence-band top from r²SCAN to HSE06. It isn't known whether the defect can turn positive, since no starting structure put a second hole into the first one's distortion.", "At a charge of −1, it has 4 N at 2.06 to 2.09 Å, where Al had 4 N at 1.90 to 1.94 Å. At a charge of 0 the defect has the localised hole. 47% of its orbital is on one N, with 23% on one Y nearby. The N's 2 bonds to Al, of 1.85 Å, lengthen by 0.05 Å, its bond to Mg, of 2.06 Å, lengthens by 0.09 Å, and its bond to Y, of 2.16 Å, lengthens by 0.02 Å.", "These energies put the crystal 152 meV per atom above its competing phases of other formulas, so it is taken as level with them, which narrows the chemical potentials' range or fixes them.", "At a charge of 0 the defect can capture an electron from the conduction-band bottom, which frees 3.53 eV. The atoms then move, by 1.6 amu^½ Å in mass-weighted distance, and give 0.61 eV to phonons, so the emission peaks at 2.93 eV. Of that relaxation, 0.20 eV is the correction for the cell's size, mostly for the ions' polarisation beyond it. The motion and its forces are only those within the cell. By the forces that set off that motion, the phonons' mean energy is 70 meV, and so the Huang–Rhys factor is 8.7. That makes the band 0.48 eV wide at half its height in the cold, and 0.52 eV at 300 K. The two states' parabolas cross 3.5 eV up, which is the classical barrier to capture without light. Any error in HSE06's gap passes into these energies. Stiff modes rule the phonons' mean energy, so the Huang–Rhys factor is a lower bound. In our tests in GaN, this method's emission peaks were 0.15 to 0.9 eV too low.", "These further numbers aren't settled. A state at a charge of +1 isn't counted, since this method can't put a further, loosely held hole on the same footing as the trapped first one. If it is counted, then by r²SCAN's own states, at +1, 0 and −1, without the trapped one, (+1/−1) lies 0.42 eV above the valence-band top. A carrier in a wide orbital is counted from its band edge there, and moves with it from r²SCAN to HSE06. The energy of so spread a hole depends on the cell. At its one k-point, the perfect crystal's highest filled level lies 0.04 eV below the valence-band top.", "By this method a hole also traps itself in the perfect crystal, by 0.49 eV, so no more than the rest of its depth binds it to the defect.", "N₂ is taken as no richer than at 1000 K and 1 bar, and all else is at 0 K. With the Fermi level less than 2.17 eV below the conduction-band bottom its energy is below zero, so it would form until it had pushed the Fermi level back. No growth is in equilibrium with so unstable a crystal. Its own atoms' chemical potentials are on average 0.15 eV higher than those that are used, and one element's may be several times that, which would shift the formation energies, but not the levels.", "Only the nearest neighbours are listed, so longer bonds may be left out. HSE06 often makes so wide a gap too narrow, by a few tenths of an eV or, in the widest, by over 2 eV, so levels may lie further from one edge or both than is given, and one just inside the true gap may be missed. The edges' error also passes into the formation energies of charged states, and of those with a shallow or localised carrier."]}, "run_times": {"this_property": ["Our DFT code, r²SCAN single point (16 atoms, 45 k-points): 6 s on 4 vCPUs (AMD EPYC).", "Our DFT code, HSE06 single point with band energies (16 atoms, 3×3×3 k-mesh, bands at 1 k-point): 25 s on 16 vCPUs (AMD EPYC).", "Our DFT code, r²SCAN single point with band energies (16 atoms, 108 k-points, bands at 4 k-points): 12 s on 4 vCPUs (AMD EPYC).", "Our DFT code, r²SCAN DFPT Γ-point phonons, permittivity and Born charges with their ground state (16 atoms, 45 k-points, 45-point k-mesh for the density and further k-points of its own for the field's response): 26 s on 16 vCPUs (AMD EPYC).", "pydefect, finite-size charge corrections, 13 runs: 2 to 3 s each on 4 vCPUs (AMD EPYC), summing to 33 s.", "Its runs, timed or not, include those on the perfect crystal, and any on an element, but not those behind its hull of competing phases."]}}